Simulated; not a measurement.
{"formula": "SrTe", "space_group": "Fm-3m", "property": "electronic permittivity and Born charges", "method": {"name": "HSE06 perturbation theory, with the ions held, on the structure from r²SCAN+rVV10", "program": "dft", "known_error": "In our tests of HSE06 on 19 crystals without moments, the electronic permittivity was typically 2% from the measured one, and at worst 35% too low."}, "notes": ["The indices and the reflectance, at normal incidence, hold well below the gap and above the vibrations, and the polarisability is by Clausius and Mossotti's relation.", "The structure's stability wasn't tested in HSE06.", "The values leave out spin–orbit coupling.", "The remaining notes are on the crystal's structure and ground state.", "The gap in r²SCAN+rVV10 is typically 20 to 30% too narrow, by our tests.", "With spin–orbit coupling a gap in r²SCAN+rVV10 is usually too narrow, so it needn't be nearer the real one than the gap without."], "values": {"electronic_permittivity": 5.32, "refractive_index": 2.31, "principal_refractive_indices": [2.306, 2.306, 2.306], "birefringence": 0.0, "reflectance_below_the_gap": 0.156, "electronic_polarisability_Å3_per_formula_unit": 10.4, "electronic_permittivity_tensor": [[5.32, 0, 0], [0, 5.32, 0], [0, 0, 5.32]], "born_charges_e": [{"site": "Sr", "mean": 2.36}, {"site": "Te", "mean": -2.36}]}, "measured": ["Measured: refractive index 2.408 (at 589 nm).", "Measured: refractive index 2.41 (at 589 nm)."], "structure": {"cell": {"a": 6.666}, "sites": [["Sr", "4a", 0, 0, 0], ["Te", "4b", 0.5, 0.5, 0.5]], "relaxed_in": "r²SCAN+rVV10", "starting_structure": "a calculated one from the Materials Project"}, "ground_state": {"method": "r²SCAN+rVV10", "program": "dft", "energy_above_hull_meV_per_atom": 0, "magnetic_order": "none"}, "run_times": {"this_property": ["HSE06 single point (2 atoms, 4×4×4 k-mesh): 4 s on 16 vCPUs (Intel Xeon).", "HSE06 DFPT permittivity and Born charges with their ground state (2 atoms, 4×4×4 k-mesh, 4×4×4 k-mesh for the field's response in a reduced basis, 3×3×3 k-mesh for the exact exchange in that response): 36 s on 16 vCPUs (AMD EPYC).", "Together these used 11 vCPU-minutes."]}}